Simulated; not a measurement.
{"formula": "CdIn2S4", "space_group": "Fd-3m", "property": "the electronic and static permittivities, Born charges and optical vibrations at Γ", "method": {"name": "the dielectric response, starting from the crystal as relaxed in RPBE", "program": "our DFT code", "run_in": "RPBE", "as_run": ["Our DFT code calculated the response to a field and the vibrations at Γ by perturbation theory in RPBE, for the relaxed crystal. The k-mesh may be coarse for the vibrations. It wasn't refined further, since a small error in their forces would change the static permittivity by under 4%."], "by_quantity": ["birefringence: RPBE, of the electrons alone, at long wavelengths; in size", "refractive index: RPBE, of the electrons alone, at long wavelengths"], "in_general": "Perturbation theory gives the electronic permittivity and, except in most magnets, the Born charges. Where it can't take the ground state's functional, another stands in. Harmonic vibrations give the ions' part. Against measurements, r²SCAN's electronic permittivity was typically 5% off (HSE06's 2%), at worst 31% high or 66% low, and the top frequency 3%. Across 120 crystals, r²SCAN's static permittivity was typically 4% off below 20, and 21% above. Our DFT code gives the electrons' response and force constants. A repeat uses VASP. Our own scripts take slopes where runs give only forces or Berry phases, impose symmetry and sum rules, find the modes, and apply Gonze and Lee's formulas.", "caveats": ["In our tests r²SCAN's ε∞ was 7% above measurement in GaAs, but 29% in Cu₂O, whose band edge has d states.", "It is calculated as a normal spinel, with all the Cd on the tetrahedral sites. Real samples can be partly inverted."]}, "notes": ["Our DFT code calculated the response to a field and the vibrations at Γ by perturbation theory in RPBE, for the relaxed crystal. The k-mesh may be coarse for the vibrations. It wasn't refined further, since a small error in their forces would change the static permittivity by under 4%."], "caution": "Some of these results are doubtful; see the notes after them.", "values": {"electronic_permittivity": 7.19, "static_permittivity": 15.0, "refractive_index": 2.682, "birefringence": 0, "lowest_optical_vibration_at_Γ_in_cm⁻¹": 51, "highest_vibration_at_Γ_without_the_longitudinal_shift_in_cm⁻¹": 323, "highest_vibration_at_Γ_with_the_longitudinal_shift_in_cm⁻¹": 323}, "structure": {"origin_choice": 2, "cell": {"a": 11.139}, "sites": [["Cd", "8a", 0.125, 0.125, 0.125], ["In", "16d", 0.5, 0.5, 0.5], ["S", "32e", 0.26, 0.26, 0.26]], "relaxed_in": "RPBE", "starting_structure": "a measured one from the Crystallography Open Database"}, "notes_on_the_results": {"notes": ["Electronic permittivity ε∞, with the ions held: 7.19. Well below the gap and above the vibrations, the mean gives a refractive index of 2.682. In RPBE, whose gaps are usually too narrow, the least direct gap is only 1.10 eV, so the index and the figures that follow from it may be too large. In our tests r²SCAN's ε∞ was 7% above measurement in GaAs, but 29% in Cu₂O, whose band edge has d states.", "Born charges in e, as means over directions: Cd +2.69, In +3.48 (principal values +3.01, +3.01 and +4.42), S −2.41 (principal values −2.92, −2.15 and −2.15).", "Static permittivity, with the ions free and the cell held: 15.0. Of the 7.78 that the ions add to the mean, 5.80 comes from the vibration at 192 cm⁻¹ (kinetic energy 68% S and 32% In), 1.07 from that at 156 cm⁻¹ (66% In and 28% Cd) and 0.74 from that at 264 cm⁻¹ (87% S and 11% In). The lowest vibration that adds 0.1 or more is at 65 cm⁻¹ (47% Cd, 43% In and 11% S), and adds 0.18. The polar vibrations' mean frequency, weighted by what each adds and taken over inverse squares, is 175 cm⁻¹.", "Optical vibrations at Γ, without the longitudinal shift, in cm⁻¹: 51 (×3), 65* (×3), 73 (×2), 86 (×3), 156* (×3), 158 (×3), 171 (×2), 175, 192* (×3), 204 (×3), 212 (×3), 252 (×2), 264* (×3), 271 (×3), 319, 323. Those marked * are infrared-active. The lowest one's kinetic energy is 89% In and 11% S, and the highest one's 100% S. With the field that a long polar wave brings, the polar vibrations reach 298 cm⁻¹ at most, so the highest frequency is still the 323 of one that isn't polar."], "on_the_method": {"caveats": ["In RPBE, whose gaps are usually too narrow, the least direct gap is only 1.10 eV, so the index and the figures that follow from it may be too large."]}}, "run_times": {"this_calculation": ["Our DFT code, RPBE DFPT Γ-point phonons, permittivity and Born charges with their ground state (14 atoms, 4×4×4 k-mesh, 8×8×8 k-mesh for the field's response in a reduced basis): 64 s on 16 vCPUs (AMD EPYC)."]}}